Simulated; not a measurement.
{"step": "BH3* → BH2* + H*", "covered_by": "hfac*, 3 in the cell, or 1.6 a nm²", "abbreviations": {"hfac": "hexafluoroacetylacetonate, C5HO2F6"}, "face": "Ir(211)", "about": "Part of a network of reactions for the thermal atomic layer deposition of Ir on itself. The slab was cut from the crystal at rev-vdW-DF2's lattice (a = 3.859 Å), and is 8.5 Å thick, with its lowest 50% of atoms held. It has (111) terraces three atoms wide, between (100) steps. In rev-vdW-DF2's tests of this slab with Cl, CO and an adatom, a finer k-mesh than the energies' moved an energy of adsorption by up to 0.008 eV (0.4%), a wider cell (where the site was the same) by 0.009 eV (0.5%), and more held layers by 0.02 eV (1.2%), where the percentages are of those energies' mean size.", "method": "Plane-wave PAW DFT in our DFT code. rev-vdW-DF2 made the structures and vibrations, from starts that learned potentials proposed, and r²SCAN+rVV10, optB88-vdW and RPBE are single points on those structures. optB88-vdW is close kin to rev-vdW-DF2, so their agreement shows little. RPBE has no dispersion, so it binds large fragments too weakly, to the slab and to each other. A star marks what is adsorbed. Energies are electronic, with no zero-point energy unless they say so. PET-MAD ran with D3 dispersion. The slab is Ir120, with its lowest 60 atoms held, in a cell of 1.82 nm² by 27.5 Å, with a dipole correction. Its k-mesh is 2×2 shifted for structures and 2×2 shifted for energies, which are extrapolated from a Gaussian smearing of 0.2 eV. Each energy had a search for lower electronic states. rev-vdW-DF2's also tested for a magnet, and the other methods have spin only where it found one. In a bond or a structure the slab's atoms are marked (s) and the layer's (l), and z is from the slab's highest atom under the layer alone. Atoms count as bonded within 1.22 times the sum of their covalent radii plus 0.1 Å, and hollows of different stacking aren't told apart. Wavenumbers are with the slab held still, so by the reduced mass the stretch of a bond to one of its atoms is too low, by up to about half where that atom is much the lighter. The layer is held still too, so the stretch of a heavy atom's bond to one of its light atoms can be several times too low. The layer's copies are spectators, and whatever the equation names is added to them. Every structure has that same count, which stay whole on the slab but are arranged anew, and its energy is taken against the layer alone, as its own search arranged it, which needn't be the lowest way. What is added can squeeze the spectators into the rest of a small cell, which can cost more than on a wide face at this coverage. Only a metal atom that is added, bare or in a complex, may bond to spectators, and not if one of its ligands is their like. Any other bond to one counts as another species, and so as another step. Whether such a layer would form, or last at a process's temperature, isn't tested here. Each reactant and product is at its lowest found, in a cell of its own with the whole layer.", "the_layer_alone_in_rev-vdW-DF2": {"copies_by_their_bonds": {"C to 1 Ir (×2); O to 1 Ir (×2)": 2, "C to 1 Ir (×2); O to 1 Ir": 1}}, "search": "The learned potential PET-MAD began 18 scans and 40 guesses with the bonds half made, tried tops in 64 further arrangements of the spectators, and refined the lowest. DFT tried 3 of its lowest paths, and a lower one may exist. Moves between sites, of the spectators too, are taken to be faster than the step.", "known_errors": ["Against 15 barriers of small molecules on Ru, Rh, Ir and NiAl, derived from measurements (three are those of functionals that match molecular beams, one of them RPBE), the mean absolute error was 0.41 eV (46% of the mean size) in rev-vdW-DF2, 0.50 (55%) in r²SCAN+rVV10, 0.35 (39%) in optB88-vdW and 0.16 (18%) in RPBE. On average rev-vdW-DF2 put the 7 from the gas 0.56 eV (77%) too low, the 5 splittings on the surface 0.29 eV (31%) too low and the 3 recombinations 0.28 eV (22%) too high. In rev-vdW-DF2, 29 differences between them of over 0.2 eV (0.87 on average) were 58% off, and 86% had the right sign. So rev-vdW-DF2 missed our pass mark (0.2 eV and 25%, with differences under 50% off and 85% right in sign). RPBE met it. Trends between faces are barely tested. No measured case had a halogen, a precursor or a large ligand, or was on Mo or a silicide.", "That check is of clean faces. Among spectators only two values were checked, water's binding among O on Ru and CO's barrier to burning among O on Rh (with 0.44 of a layer, against the measured 0.5), and the mean absolute error was 0.18 eV (20% of the mean size) in rev-vdW-DF2, 0.33 (37%) in r²SCAN+rVV10, 0.18 (21%) in optB88-vdW and 0.27 (30%) in RPBE. These are too few for a pass.", "A lower arrangement may exist. A fragment that is no step's reactant has seldom had such a start.", "Of 161 random states and tops on covered faces, a search twice as long from another seed found one lower by over 0.1 eV for 29 (18%), by 1.12 eV at most, and only a higher one for 25. It found one for 1 of the 2 that had none.", "In 14 random cases with no spin in the narrower cells, VASP's r²SCAN+rVV10 gave the saddles' heights over their two ends within 0.008 eV of this program's on average (1.0% of their mean size), and 0.04 eV at worst."], "outcome": "On the lowest proposed path DFT found no saddle, and its start relaxed straight to the products. The top is no stationary point: DFT relaxed it with its reacting coordinates held where PET-MAD's path was highest, and with springs on any other bond within the adsorbate that was about to part.", "top_above_the_free_molecule_eV": {"covered": {"r²SCAN+rVV10": -3.17, "optB88-vdW": -2.4, "RPBE": -1.96, "signs": "agree"}}, "top_above_the_products_eV": {"covered": {"r²SCAN+rVV10": 0.14, "optB88-vdW": 0.23, "RPBE": 0.29}}, "rates": {"about": "By transition-state theory, at kT/h over the highest in free energy of the top and the two sides, with no tunnelling, diffusion or count of equivalent paths. Where two fragments meet, a constant is per site, and is to be multiplied by both coverages. The adsorbate's atoms vibrate harmonically on a rigid slab, with imaginary modes and those under 50 cm⁻¹ raised to that, which understates the entropy of what is loosely bound. They leave out the layer's own vibrations and the entropy of its arrangements. The reactants apart have no energy here, so no rise to them is counted.", "°C": [200, 300, 400], "backward": {"rev-vdW-DF2_zero_point_change_to_the_top_eV": 0.0, "rev-vdW-DF2_prefactor_over_the_top_at_300_°C_per_s": "1.0e+13", "log10_rate_constant_per_s": {"rev-vdW-DF2": [11.6, 11.9, 12.1], "r²SCAN+rVV10": [11.5, 11.8, 12.0], "optB88-vdW": [10.5, 11.0, 11.4], "RPBE": [9.9, 10.5, 10.9], "range": [1.7, 1.4, 1.2], "range_without_RPBE": [1.1, 0.9, 0.7]}}}, "in_rev-vdW-DF2": {"apart": {"BH2*": "B to 3 Ir; H to 1 Ir (×2)", "H*": "H to 2 Ir"}, "along_the_path": {"top": {"eV_against_the_top_on_the_structures_mesh": 0.0, "parting_B1–H4_Å": 1.34, "bonded": "B to 3 Ir; H to 1 Ir (×3)"}, "after": {"eV_against_the_top_on_the_structures_mesh": -0.51, "parting_B1–H4_Å": 2.24, "bonded": "B to 3 Ir; H to 1 Ir (×2)"}}, "at_the_top": {"bonds_to_the_slab_Å": {"B1–Ir(s)": [2.06, 2.06, 2.1], "H2–Ir(s)": [1.63], "H3–Ir(s)": [1.84], "H4–Ir(s)": [1.83]}, "own_bonds_Å": {"B1–H3": 1.33, "B1–H4": 1.34}, "bader_charge_e": 0.18, "bader_charges_e": {"B1": 0.85, "H2": -0.04, "H3": -0.32, "H4": -0.31}, "work_function_eV": {"the_layer_alone": 5.92, "with_it": 5.92}, "wavenumbers_cm-1": "377i 400 435 456 524 550 607 707 1090 1778 1824 2011", "to_the_nearest_spectators_Å": ["H2–F(l) 3.32", "H4–O(l) 3.32", "B1–F(l) 3.40"], "structure_Å": "B1 0.00 0.00 1.00; H2 -1.80 -0.38 0.81; H3 0.61 -0.98 1.65; H4 0.20 1.15 1.65; Ir(s) -1.21 -0.25 -0.70; Ir(s) 0.74 1.62 -0.04; Ir(s) 1.32 -1.20 -0.04; F(l) -1.99 -3.47 2.00; O(l) -0.13 4.44 2.00; F(l) 3.20 0.51 2.03"}}, "notes": ["BH3* has no energy on this layer, as no state was found in which both stay whole, with no bond between them that would count as another species.", "On the clean face's lowest proposed path DFT found no saddle, as it only falls towards the products, so there is no top to compare.", "Some of the clean face's values are from a cell of another width.", "Past the top further bonds part, to give BH* + 2 H*, so the path doesn't end at the equation's products."], "doubts": ["Some of these results are doubtful; see the notes after them."], "notes_on_the_results": {"doubts": ["In rev-vdW-DF2 2 of 4 starts of BH2* didn't stay as they were. The lowest of those became BH* + H*, 0.45 eV below the given state, which may be short-lived.", "In rev-vdW-DF2 1 of 3 starts of BH2* on the clean face didn't stay as they were. The lowest of those became BH* + H*, 0.32 eV below the given state, which may be short-lived."]}, "run_times": ["a search for a fragment's layers with the learned potential PET-MAD (218 atoms): 7,757 s on 16 vCPUs (AMD EPYC).", "anneals by molecular dynamics, and relaxations with a learned potential, and not DFT (162 atoms): 133 s on one shared H100.", "relaxations with a learned potential, and not DFT (162 atoms): 2 s on one shared H100.", "rev-vdW-DF2 relaxation of a slab in our DFT code, 4 runs (162 atoms): 438 to 728 s each on 16 vCPUs (AMD EPYC).", "rev-vdW-DF2 single point on a slab in our DFT code, with a search for lower electronic states, 4 runs (162 to 166 atoms): 148 to 1,115 s each on 16 vCPUs (AMD EPYC, Intel Xeon).", "a search for a fragment's poses with the learned potential PET-MAD (124 atoms): 240 s on 16 vCPUs (AMD EPYC).", "a search for a step's saddles with the learned potential PET-MAD, 2 runs (124 to 166 atoms): 3,733 to 4,148 s each on 16 vCPUs (Intel Xeon).", "a search for a fragment's poses among spectators with the learned potential PET-MAD (166 atoms): 1,518 s on 16 vCPUs (Intel Xeon).", "rev-vdW-DF2 search for a saddle and its ends in our DFT code, with the learned potential PET-MAD choosing the steps (166 atoms): 4,957 s on 16 vCPUs (AMD EPYC).", "r²SCAN+rVV10 single point on a slab in our DFT code, with a search for lower electronic states, 2 runs (162 to 166 atoms): 319 to 330 s each on 16 vCPUs (AMD EPYC).", "optB88-vdW single point on a slab in our DFT code, with a search for lower electronic states, 2 runs (162 to 166 atoms): 113 to 280 s each on 16 vCPUs (AMD EPYC, Intel Xeon).", "RPBE single point on a slab in our DFT code, with a search for lower electronic states, 2 runs (162 to 166 atoms): 79 to 130 s each on 16 vCPUs (AMD EPYC).", "rev-vdW-DF2 force constants of an adsorbate by finite differences in our DFT code (166 atoms): 1,758 s on 16 vCPUs (Intel Xeon)."]}